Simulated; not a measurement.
{"formula": "MnCo2", "space_group": "C2/m", "property": "Bader charges", "method": {"name": "r²SCAN, with Bader's analysis of the density", "program": "our DFT code", "known_error": "In our tests on over 100 crystals, our DFT code's and VASP's mean charges of an element differed by 0.01 e in the median, and by about 0.3 e at most, in perchlorates, where our DFT code's match a calculation with all the electrons."}, "notes": ["Sites are numbered by element in the order of the structure's list, and are given only where an element's atoms differ by 0.05 e or more.", "A Bader charge is not an oxidation state: in a salt it's usually smaller, and in an alloy it also counts how the atoms share the space.", "Our own script averages the atoms' charges, and gives any maximum of the density on a bond between two like atoms of a non-metal or metalloid to those atoms.", "Electrons between the atoms, as in an electride, count as an atom's unless the density has a maximum there.", "The remaining notes are on the crystal's structure and ground state.", "r²SCAN puts the magnetic metals Cr, Fe and Co too low in energy beside many of their compounds, so one that has been made can seem unstable, most of all where that element is among its competing phases.", "r²SCAN can give a metal moments that are too large, or that the real one lacks, and can choose the wrong order.", "r²SCAN's large moments on Mn made several metals' volumes over 5% too large in our tests."], "caution": "The crystal's structure or ground state is in some doubt; see the notes after the results.", "structure": {"cell": {"a": 9.079, "b": 2.865, "c": 5.776, "beta": 108.89}, "sites": [["Mn", "4i", 0.1596, 0, 0.0902], ["Co", "4i", 0.1656, 0, 0.5754], ["Co", "4i", 0.4943, 0, 0.2622]], "relaxed_in": "r²SCAN", "starting_structure": "a calculated one from the Alexandria database"}, "values": {"mean_charges_e": {"Mn": 0.37, "Co": -0.19}, "charges_of_unlike_sites_e": {"Co1": -0.13, "Co2": -0.25}, "mean_basin_volumes_Å3": {"Mn": 11.4, "Co": 12.1}}, "ground_state": {"method": "r²SCAN", "program": "our DFT code", "energy_above_hull_meV_per_atom": 67, "magnetic_order": "ferromagnetic"}, "notes_on_the_results": {"notes": ["The remaining notes are on the crystal's structure and ground state.", "The crystal lies 67 meV per atom above another structure of this formula, one from our own calculations in space group Cmmm."]}, "run_times": {"this_property": ["Our DFT code, r²SCAN single point with Bader charges (6 atoms, 1,152 k-points, spin-polarised): 57 s on 16 vCPUs (Intel Xeon)."]}}